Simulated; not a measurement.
{"formula": "BiAsO3", "space_group": "P2_1/c", "property": "refractive index and optical absorption", "method": {"name": "r²SCAN with spin–orbit coupling, by independent particles, with the shift that would give HSE06's gap without the coupling, and without excitons, local fields or phonons", "program": "dft", "known_error": "In our tests it missed 15 measured gaps of compounds of Tl, Pb or Bi by 0.4 eV on average, mostly too low, and eight refractive indices were 4% too high."}, "notes": ["Each transition is smeared by 0.1 eV, which limits how well an onset is placed.", "Local fields would lower the index and the absorption most for light polarised perpendicular to its layers. In our tests on four layered semiconductors, that index less the one within the layers was 0.2 to 0.6 too high, so a large birefringence may be half the real one, and a small one many times too small or of the wrong sign.", "The remaining notes are on the crystal's structure and ground state.", "Without spin–orbit coupling, a wide gap in r²SCAN+rVV10 of an oxide of Bi is typically within about 10% of the measured edge of absorption.", "With spin–orbit coupling a gap in r²SCAN+rVV10 is usually too narrow, so it needn't be nearer the real one than the gap without."], "values": {"refractive_index_at_long_wavelengths": 2.27, "electronic_permittivity": 5.16, "refractive_index_at_589_nm": 2.37, "refractive_index_at_589_nm_by_polarisation": {"at 52° from c": 2.32, "at 15° from a": 2.38, "along b": 2.4}, "birefringence_at_long_wavelengths": 0.054, "birefringence_at_589_nm": 0.077, "abbe_number": 17, "onset_of_direct_absorption_at_1_per_μm_eV": 3.58, "onset_above_band_gap_eV": 0.38, "onset_of_direct_absorption_at_10_per_μm_eV": 3.86, "direct_absorption_at_589_nm_per_μm": 0, "efficiency_of_an_ideal_solar_cell_0.5_μm_thick_by_direct_absorption_percent": 0.8}, "structure": {"cell": {"a": 4.479, "b": 12.333, "c": 6.717, "beta": 126.4}, "sites": [["Bi", "4e", 0.195, 0.1465, 0.1725], ["As", "4e", 0.2698, 0.0793, 0.727], ["O", "4e", 0.0474, 0.5736, 0.6963], ["O", "4e", 0.0908, 0.1907, 0.5185], ["O", "4e", 0.3999, 0.6504, 0.494]], "relaxed_in": "r²SCAN+rVV10", "starting_structure": "a calculated one from the Alexandria database"}, "ground_state": {"method": "r²SCAN+rVV10", "program": "dft", "energy_above_hull_meV_per_atom": 0, "magnetic_order": "none"}, "notes_on_the_results": {"notes": ["Every transition is moved up by 0.63 eV, which without the coupling would make the least direct gap 4.07 eV, as in HSE06. The coupling narrows r²SCAN's least direct gap by 0.51 eV, to 2.93 eV, which the shift makes 3.56 eV. It narrows r²SCAN's band gap by 0.39 eV, and the same change turns the 3.59 eV in HSE06 into 3.19 eV.", "Some polarisation reaches 1 per μm at 3.56 eV, and at 3.67 eV all of them do, a spread of 0.10 eV. The first polarisation lies along b and the last nearly perpendicular to the ab plane, 90° apart.", "Up to 11 eV, the mean ε₂, smoothed, has a peak of 6.2 at 5.3 eV.", "Sunlight (AM1.5G) offers 1.1 mA/cm² above the band gap of 3.19 eV, of which a film 500 nm thick on a mirror, with no reflection at its front, absorbs 0.3 by direct transitions. With only the radiative loss of a perfect absorber with that gap, a film's efficiency would be 0.8%. With so indirect a gap a real film also absorbs with a phonon's help, as silicon does, and could be far more efficient.", "Without the coupling, by the same functional and shift, absorption would reach 1 per μm at 4.07 eV, which is 0.48 eV above its band gap of 3.59 eV; the spread between polarisations would be 0.14 eV; the index at 589 nm would be 2.31; the Abbe number would be 21.1; a film's efficiency would be 0.0%."]}, "run_times": {"this_property": ["r²SCAN single point (20 atoms, 30 k-points): 13 s on 4 vCPUs (AMD EPYC).", "r²SCAN single point (20 atoms, 120 k-points): 11 s on 16 vCPUs (AMD EPYC).", "r²SCAN single point with band energies (20 atoms, 30 k-points, bands at 94 k-points): 14 s on 16 vCPUs (AMD EPYC).", "r²SCAN single point with band energies, 3 runs (20 atoms, 30 k-points): from 12 s (bands at 10 k-points) to 19 s (bands at 26 k-points) on 4 vCPUs (AMD EPYC), summing to 48 s.", "HSE06 single point with band energies, 2 runs (20 atoms, 30 k-points): 33 s (bands at 1 k-point) and 41 s (bands at 6 k-points) on 16 vCPUs (AMD EPYC).", "r²SCAN+SOC single point with band energies (20 atoms, 30 k-points, with a search for the band edges over many further k-points): 22 s on 16 vCPUs (AMD EPYC).", "r²SCAN+SOC single point with independent-particle optics (20 atoms, 108 k-points, 864-point k-mesh for the optics, 126 empty bands): 36 min on 32 vCPUs (AMD EPYC).", "r²SCAN single point with independent-particle optics (20 atoms, 108 k-points, 864-point k-mesh for the optics, 63 empty bands): 2.8 min on 16 vCPUs (AMD EPYC).", "r²SCAN single point with independent-particle optics (20 atoms, 60 k-points, 63 empty bands): 9.6 min on 4 vCPUs (AMD EPYC).", "Together these used 21 vCPU-hours."]}}